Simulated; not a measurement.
{"formula": "GaAl2As3", "space_group": "Cc", "property": "point defect", "of": {"defect": "interstitial Al"}, "method": {"name": "r²SCAN supercell at one k-point, searched from several starting structures in PBEsol, corrected for its size, and set against HSE06's band edges", "program": "VASP 6.6.1, with our DFT code for the band edges and the permittivity, and pydefect 0.10.1 for the correction", "known_error": "This sort of defect wasn't checked systematically, but donors' levels deeper than 0.1 eV were 0.4 eV from measured ones on average, and anion vacancies' 0.6 eV; formation energies were 0.5 eV off for Schottky and Frenkel pairs, nearly all in halides, and a like calculation of neutral oxygen vacancies was 0.8 eV off."}, "notes": ["The remaining notes are on the crystal's structure and ground state.", "The gap in r²SCAN is typically 20 to 30% too narrow, by our tests."], "caution": "Some of these results are doubtful; see the notes after them.", "values": {"host_band_gap_eV": 2.08, "stable_charges": [3, 1], "further_charges_may_be_stable": true, "transition_levels": [{"charges": "+3/+1", "above_valence_band_eV": 0.34, "below_conduction_band_eV": 1.73}], "formation_energy_with_fermi_level_at_valence_band_top_eV": {"+3": 0.86, "+2": 1.64, "+1": 1.55}, "formation_energy_with_fermi_level_in_mid_gap_eV": 2.59, "growth_for_these_energies": {"favours_the_defect": "most", "chemical_potentials_from_elements_at_0_K_eV": {"Al": -0.34}, "in_equilibrium_with": ["elemental Ga", "solid AlAs from the Materials Project", "solid GaAs from the Materials Project"]}, "opposite_growth": {"chemical_potentials_from_elements_at_0_K_eV": {"Al": -1.25}, "in_equilibrium_with": ["elemental As", "solid AlAs from the Materials Project"], "adds_to_formation_energy_eV": 0.91}, "capture_of_a_carrier": {"charge_before": 3, "captures": "electron", "zero_phonon_line_eV": 1.3, "relaxation_energy_eV": 0.09, "mean_phonon_energy_meV": null, "huang_rhys_factor": null, "classical_barrier_to_nonradiative_capture_eV": null, "emission_peak_if_radiative_eV": 1.21, "emission_width_at_300_K_eV": 0.16}}, "structure": {"cell": {"a": 6.948, "b": 12.043, "c": 6.948, "beta": 109.41}, "sites": [["Ga", "4a", 0, 0.0831, 0], ["Al", "4a", 0.0001, 0.2499, 0.4999], ["Al", "4a", 0.4993, 0.0834, 0.4999], ["As", "4a", 0.3745, 0.4166, 0.1248], ["As", "4a", 0.3749, 0.2501, 0.6251], ["As", "4a", 0.3752, 0.0834, 0.125]], "relaxed_in": "r²SCAN", "starting_structure": "a calculated one from the Alexandria database"}, "ground_state": {"method": "r²SCAN", "program": "our DFT code", "energy_above_hull_meV_per_atom": 3, "magnetic_order": "none"}, "notes_on_the_results": {"notes": ["Charges from +3 to +1 were calculated, in a supercell of 48 atoms whose images lie 10.6 Å apart. There, at one mean-value k-point, away from Γ, VASP relaxed 15 defect structures with PBEsol, and then, with r²SCAN, the best at each charge that the defect held. A relaxation stops, often at its first step in the second functional, once it is predicted to gain under 4 meV more in the first or 8 meV in the second, and that gain is counted. One that runs out of steps may have up to 50 meV left. The size correction (after Kumagai and Oba) uses a static permittivity of 11.2.", "Aligned by the mean electrostatic potential, HSE06's valence-band top lies 0.21 eV below r²SCAN's, and its conduction-band bottom 0.08 eV above r²SCAN's, whose gap is 1.79 eV with the supercell's settings. Unless it is said below, a deep level stays put while those edges move, so its depth changes by that edge's shift.", "The level (+3/+1) takes more than one electron at once (negative U), and there the charge +2 lies 0.43 eV higher.", "At a charge of +3, it has 4 As at 2.46 Å, 4 Al at 2.97 Å and 2 Ga at 2.97 Å. At a charge of +1, it has 4 As at 2.40 to 2.54 Å and 1 Ga at 2.61 Å, and one Ga atom has moved 2.5 Å away from it.", "These energies put the crystal 3 meV per atom above its competing phases of other formulas, which is within the functional's error, so it is taken as level with them, which narrows the chemical potentials' range or fixes them. From its element at 0 K, whatever else that would form, it costs 0.35 eV less.", "At a charge of +3 the defect can capture an electron from the conduction-band bottom, which frees 1.30 eV. The atoms then move, and give 0.09 eV to phonons, so the emission peaks at 1.21 eV. They relax too little within the cell for the phonons' energy to be told from noise, but by a classical estimate the band is 0.16 eV wide at half its height at 300 K. As it came, that energy is 29 meV, for a Huang–Rhys factor of 3.0, which is only for information. The two states' parabolas cross 4.2 eV up, which is the classical barrier to capture without light. Any error in HSE06's gap passes into these energies. This capture is at the level (+3/+2), 0.78 eV above the valence-band top and 1.30 eV below the conduction-band bottom. That isn't among the levels above, since the state at a charge of +2 misses being stable by 0.43 eV where it comes nearest. In that state, with one unpaired electron and 55% of the atoms' spin on one Al and two Ga, it has 4 As at 2.49 to 2.52 Å, 4 Al at 2.93 to 2.96 Å and 2 Ga at 2.97 Å. With so little relaxation the barrier can't be told from noise either. In our tests in GaN, this method's emission peaks were 0.15 to 0.9 eV too low.", "No run was made at a negative charge, since the search stops where PBEsol shows no level of the defect's own for more electrons, so such a state isn't ruled out. At charges of +3 and +1, five of the structures began with this Al exchanged with a nearby Ga. Low-lying results were relaxed at neighbouring charges too. The promising ones were relaxed with r²SCAN too, and were to count only where they lay over 0.05 eV below the best other structure. In VASP's runs with r²SCAN, those led to a lower structure than the rest of the search did, by 0.88 eV at +1. At +1 this Al has taken the place of one Ga, and lies 0.14 Å from that site. So the defect is there really Al on Ga's site, with an interstitial Ga 2.61 Å away. At +1 that Ga has 4 Al at 2.61 Å and 6 As at 2.83 to 2.91 Å. No barrier between the forms was calculated, so a higher one may persist, with other levels. With a shallow or a trapped carrier, the defect keeps the form that it has at the charge which binds that carrier. Not every stable charge has that form, and a level between two forms holds only in equilibrium, since the atoms have to change places. At +2 a structure with this Al on Ga's site and one with it as an ordinary interstitial are about equally low, so which of them the defect takes is uncertain. Once this Al has the site of one Ga, and that atom lies about 4.4 Å away or more, the two are taken as separate defects, and aren't counted here. Those may together cost less.", "No charge more negative than +1 was calculated. The defect may rearrange again to take more carriers, so which of those are stable isn't known.", "These numbers aren't settled, and are only for information. With the Fermi level at the valence-band top, the formation energy came out at 3.59 eV at a charge of 0. Counted from the valence-band top, the runs put the level (+1/0) at 2.04 eV.", "The size correction reaches 1.8 eV, so the energy at a charge of +3 is less sure. Each charge's spin was chosen at a k-point that splits degenerate levels, and in PBEsol unless another came close there, so a higher one may be the true one. Only its likeliest places were calculated, so a lower one may have been missed. Only the nearest neighbours are listed, so longer bonds may be left out."]}, "run_times": {"this_property": ["Our DFT code, r²SCAN single point (12 atoms, 36 k-points): 12 s on 4 vCPUs (AMD EPYC).", "Our DFT code, HSE06 single point with band energies (12 atoms, 36 k-points, bands at 1 k-point): 69 s on 16 vCPUs (AMD EPYC).", "Our DFT code, r²SCAN single point with band energies (12 atoms, 80 k-points, bands at 4 k-points): 15 s on 4 vCPUs (AMD EPYC).", "Our DFT code, r²SCAN DFPT Γ-point phonons, permittivity and Born charges with their ground state (12 atoms, 4×4×4 k-mesh, 6×6×6 k-mesh for the density and further k-points of its own for the field's response): 83 s on 16 vCPUs (AMD EPYC).", "pydefect, finite-size charge corrections, 22 runs: 2 to 3 s each on 4 vCPUs, summing to 52 s.", "Its runs, timed or not, include those on the perfect crystal, and any on an element, but not those behind its hull of competing phases."]}}